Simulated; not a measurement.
{"formula": "BaSr3Co4O12", "space_group": "P1", "property": "a calculation that gave no result", "of": {"calculation": "magnetocrystalline anisotropy", "settings": {"functional": "r2SCAN", "self-consistent": false}}, "method": {"name": "magnetocrystalline anisotropy, for the crystal as relaxed in r²SCAN+U (U = 2.3 eV on Co)", "program": "dft"}, "notes": ["The remaining notes are on the crystal's structure and ground state.", "In our tests on oxides, the gap in r²SCAN with a U missed measured ones by 0.5 eV on average, and was about as often too wide as too narrow.", "r²SCAN+U can choose the wrong magnetic order, or give one to a crystal that really has none.", "With a U, an order of the d orbitals can distort a crystal far more than it really does."], "caution": "The crystal's structure or ground state is in some doubt; see the notes after the results.", "structure": {"cell": {"a": 4.857, "b": 5.493, "c": 9.394, "alpha": 90.08, "beta": 90.68, "gamma": 90.03}, "sites": [["Ba", "1a", 0, 0, 0], ["Sr", "1a", 0.012, 0.5001, 0.5017], ["Sr", "1a", 0.5037, 0.4985, 0.1692], ["Sr", "1a", 0.5166, 0.9992, 0.6674], ["Co", "1a", 0.1762, 0.4996, 0.8305], ["Co", "1a", 0.3529, 0.9995, 0.3407], ["Co", "1a", 0.6762, 0.4997, 0.8301], ["Co", "1a", 0.8533, 0.9998, 0.3405], ["O", "1a", 0.095, 0.2271, 0.2662], ["O", "1a", 0.1063, 0.772, 0.2662], ["O", "1a", 0.119, 0, 0.4923], ["O", "1a", 0.4082, 0.4998, 0.6797], ["O", "1a", 0.4323, 0.7233, 0.9081], ["O", "1a", 0.4355, 0.2757, 0.9077], ["O", "1a", 0.5893, 0.0002, 0.1886], ["O", "1a", 0.6078, 0.2251, 0.4153], ["O", "1a", 0.6177, 0.7742, 0.415], ["O", "1a", 0.9141, 0.7223, 0.7521], ["O", "1a", 0.9174, 0.277, 0.7519], ["O", "1a", 0.9365, 0.4999, 0.9828]], "relaxed_in": "r²SCAN+U (U = 2.3 eV on Co)", "starting_structure": "a calculated one from the Materials Project"}, "ground_state": {"method": "r²SCAN+U", "program": "dft", "energy_above_hull_meV_per_atom": 8, "magnetic_order": "ferrimagnetic"}, "notes_on_the_results": {"notes": ["The anisotropy is not settled, since the spins' response to spin–orbit coupling comes out unstable. An unstable response may be the method's fault, or the calculated collinear order may be no minimum.", "The remaining notes are on the crystal's structure and ground state.", "The crystal's relaxation moved far from the starting structure.", "The crystal's structure is within 0.1 Å of space group Pm.", "The crystal's relaxation began in space group Pmm2 with 20 atoms in the primitive cell, and didn't keep that symmetry.", "Its opposed Co moments are equal, as in an antiferromagnet, and it counts as ferrimagnetic only because no symmetry relates their sites.", "The pattern of the opposed spins is in doubt, since the order that was lowest in rougher runs seems to lack a change of structure by which the ground state gained."]}, "run_times": {"this_calculation": ["r²SCAN single point with force-theorem magnetic anisotropy, stopped by an error, 3 runs (20 atoms, 50 k-points, spin-polarised): 1.9 to 3.8 min each on 16 vCPUs (AMD EPYC), summing to 7.8 min."]}}